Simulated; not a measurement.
{"material": "amorphous Al₂Si₂O₇ on GaN", "family": "amorphous insulators on GaN and silicon carbide", "design": {"channel": "GaN", "host": "Si", "guest": "Al", "share": 0.5, "nitrogen": 0}, "what": "one cell of amorphous Al₂Si₂O₇", "formula": "Al22O77Si22", "method": "Quenched from the melt with the learned potential PET-MAD, which also gave the vibrations, and relaxed with its cell in r²SCAN (our DFT code). The gap with vibrations is from one snapshot, so its difference from the gap at rest is noisy. A gap is at Γ. It passes over one filled level for every 20 anions, and up to as many empty ones that are spread over fewer than ten atoms. The optical permittivity is from r²SCAN in VASP.", "check_against_measurements": {"summary": "Barriers for holes were compared with 18 photoemission values from three groups, mostly of simple oxides on GaN. A change of insulator within one group's values was 0.63 eV off, against 1.03 eV for predicting no change, but among the metal oxides alone it was hardly better than predicting no change. Barriers for electrons failed the same check (1.6 eV off, no better than no change), and oxynitrides, the interface's own dipole and the other properties are unchecked.", "properties": {"barrier for holes": {"bar": "missed, with an error in a change of 0.63 eV, where 0.5 was allowed and predicting no change gives 1.03", "least_change_taken_as_resolved": "0.65 eV"}}, "failed": {"barrier for electrons": "an error in a change of 1.63 eV, against a bar of 0.50 and 1.60 for predicting no change"}}, "known_limit": "Against 12 measured cases on GaN and SiC, ten of this method's conduction edges were within about 0.8 eV, as often high as low. MgO's was about 3 eV too low, and that of an oxide of Al and Ti 1.5 eV too high. So a change in the barrier for electrons between insulators was no better than predicting none.", "caveats": ["By our own rule, a cell is partly crystallised if its cations' strongest Bragg peak is over half a perfect crystal's. Glassy ones have 0.15 to 0.4 of it, and some lie between.", "The hybrid's gaps of these glasses can miss those of real films by about 2 eV either way. Silica's is 9.9 eV against a measured 8.9 (Afanas'ev and Stesmans, 2000), and MgO's barriers on GaN are 2.3 eV for holes and 0.1 for electrons, against a measured 1.2 and 2.8 (Supardan and colleagues, 2019)."], "quench_ps": 13.8, "partly_crystallised": false, "density_g_cm3": 2.3, "optical_permittivity_zz": 2.213, "gap_ev": {"r2scan": 5.0, "hse06": 6.114, "dielectric_dependent_pbe0": 8.943, "dielectric_dependent_pbe0_with_vibrations": 8.568}, "cations": {"Al": {"anions_around": 4.136, "median_bond_angstrom": 1.784}, "Si": {"anions_around": 4.0, "median_bond_angstrom": 1.619}}, "largest_force_left_ev_angstrom": 0.023, "structure_from_learned_potential": {"lattice_angstrom": [[12.064, 0.0, 0.0], [0.0, 12.064, 0.0], [0.0, 0.0, 12.064]], "sites_fractional": [["Al", 0.1233, 0.6887, 0.6663], ["Si", 0.7502, 0.2044, 0.6733], ["O", 0.7933, 0.378, 0.935], ["Al", 0.1111, 0.9117, 0.5949], ["O", 0.7039, 0.1139, 0.3345], ["O", 0.1656, 0.9319, 0.9525], ["O", 0.8296, 0.9307, 0.699], ["Si", 0.1667, 0.3867, 0.3566], ["Si", 0.1885, 0.8094, 0.0064], ["O", 0.9232, 0.9476, 0.2801], ["Si", 0.5663, 0.0255, 0.6111], ["O", 0.5492, 0.6743, 0.1881], ["Al", 0.8977, 0.8831, 0.4037], ["O", 0.6078, 0.91, 0.6668], ["O", 0.4046, 0.5551, 0.0742], ["O", 0.3097, 0.1257, 0.2104], ["Al", 0.04, 0.4772, 0.5778], ["O", 0.2025, 0.2159, 0.0178], ["O", 0.7113, 0.6197, 0.4866], ["Si", 0.9269, 0.0345, 0.1806], ["O", 0.8058, 0.0607, 0.1285], ["O", 0.1037, 0.8307, 0.7177], ["O", 0.2438, 0.9152, 0.3047], ["O", 0.0449, 0.1165, 0.906], ["O", 0.5709, 0.4454, 0.1729], ["Si", 0.5511, 0.5741, 0.8283], ["O", 0.1742, 0.7778, 0.5399], ["O", 0.216, 0.556, 0.8959], ["Al", 0.3576, 0.2097, 0.3315], ["O", 0.9862, 0.1489, 0.2133], ["O", 0.2176, 0.5109, 0.3524], ["Al", 0.074, 0.5928, 0.9089], ["Al", 0.9208, 0.0275, 0.7479], ["O", 0.3706, 0.0649, 0.3885], ["O", 0.1733, 0.8115, 0.1367], ["Al", 0.6744, 0.6431, 0.6182], ["O", 0.5921, 0.6785, 0.9049], ["O", 0.114, 0.3122, 0.8393], ["Si", 0.6263, 0.7998, 0.9556], ["Si", 0.1166, 0.1291, 0.5973], ["O", 0.4242, 0.5269, 0.2929], ["O", 0.8799, 0.3787, 0.1611], ["O", 0.4393, 0.062, 0.6224], ["Al", 0.3518, 0.9971, 0.5292], ["O", 0.8409, 0.5425, 0.3328], ["Al", 0.8258, 0.4116, 0.2902], ["O", 0.1863, 0.2257, 0.6576], ["Si", 0.1915, 0.3382, 0.7321], ["O", 0.6929, 0.8677, 0.8614], ["O", 0.1425, 0.4546, 0.6801], ["O", 0.6964, 0.7994, 0.0678], ["O", 0.9252, 0.3971, 0.599], ["O", 0.7839, 0.2292, 0.5428], ["Si", 0.2002, 0.7906, 0.2648], ["O", 0.2658, 0.6497, 0.6823], ["Al", 0.6793, 0.0707, 0.1859], ["O", 0.6459, 0.1207, 0.6599], ["O", 0.966, 0.9303, 0.8653], ["O", 0.0471, 0.6205, 0.5568], ["Al", 0.2906, 0.5283, 0.7651], ["Al", 0.3378, 0.6136, 0.9648], ["Al", 0.7554, 0.2332, 0.4031], ["Si", 0.4874, 0.5575, 0.1782], ["O", 0.5742, 0.5846, 0.6974], ["Si", 0.5825, 0.3317, 0.2413], ["Al", 0.3149, 0.7322, 0.5599], ["O", 0.5117, 0.8683, 0.9895], ["O", 0.9992, 0.9795, 0.0797], ["O", 0.6895, 0.3459, 0.3261], ["O", 0.9814, 0.5217, 0.9832], ["O", 0.7722, 0.9312, 0.4509], ["O", 0.0758, 0.3936, 0.458], ["O", 0.4276, 0.9452, 0.1867], ["O", 0.6347, 0.2347, 0.1533], ["O", 0.8984, 0.7322, 0.4256], ["O", 0.0279, 0.6524, 0.7804], ["O", 0.008, 0.8833, 0.4982], ["O", 0.8533, 0.153, 0.7399], ["O", 0.7362, 0.7367, 0.3018], ["O", 0.0306, 0.1765, 0.5107], ["Si", 0.7194, 0.864, 0.7283], ["O", 0.6016, 0.4579, 0.8716], ["Si", 0.7937, 0.654, 0.3866], ["Si", 0.046, 0.9934, 0.9587], ["Si", 0.684, 0.3509, 0.8676], ["O", 0.5724, 0.0661, 0.0708], ["O", 0.3589, 0.6263, 0.4764], ["Si", 0.3365, 0.0024, 0.2692], ["Si", 0.3249, 0.5917, 0.3538], ["O", 0.2602, 0.2944, 0.3854], ["O", 0.621, 0.2445, 0.9293], ["O", 0.1036, 0.3551, 0.2445], ["O", 0.3134, 0.3837, 0.7593], ["O", 0.4151, 0.5757, 0.8418], ["O", 0.3762, 0.8585, 0.5441], ["O", 0.0941, 0.7475, 0.3269], ["O", 0.4383, 0.2466, 0.0565], ["O", 0.2049, 0.0284, 0.5537], ["Al", 0.9994, 0.2849, 0.1791], ["Al", 0.3221, 0.1617, 0.0629], ["O", 0.7434, 0.7382, 0.6931], ["O", 0.5765, 0.0094, 0.4743], ["Si", 0.6733, 0.9861, 0.3871], ["O", 0.8828, 0.2995, 0.369], ["Al", 0.0459, 0.7356, 0.4603], ["O", 0.0486, 0.0371, 0.6738], ["Al", 0.0213, 0.7955, 0.8291], ["Al", 0.6489, 0.7772, 0.2011], ["Si", 0.0951, 0.2366, 0.946], ["Al", 0.9048, 0.4092, 0.0156], ["O", 0.4832, 0.2726, 0.3046], ["O", 0.7053, 0.3128, 0.7404], ["O", 0.3682, 0.0396, 0.0012], ["O", 0.0805, 0.7407, 0.955], ["O", 0.641, 0.9375, 0.261], ["Al", 0.9556, 0.2993, 0.4986], ["O", 0.3004, 0.7033, 0.2801], ["O", 0.0043, 0.2947, 0.0267], ["Si", 0.465, 0.9713, 0.057], ["Si", 0.5614, 0.2058, 0.0393], ["O", 0.3013, 0.7524, 0.9718]]}, "structure_after_r2scan": {"lattice_angstrom": [[12.344, 0.062, 0.07], [0.062, 11.744, 0.14], [0.07, 0.14, 12.172]], "sites_fractional": [["Al", 0.1222, 0.6828, 0.6645], ["Si", 0.737, 0.2021, 0.6762], ["O", 0.7958, 0.3785, 0.9337], ["Al", 0.1084, 0.9115, 0.5878], ["O", 0.7003, 0.1163, 0.3367], ["O", 0.1602, 0.9408, 0.9502], ["O", 0.827, 0.9274, 0.6986], ["Si", 0.1667, 0.3876, 0.344], ["Si", 0.1868, 0.8164, 0.0061], ["O", 0.9166, 0.9381, 0.2697], ["Si", 0.5671, 0.0161, 0.6194], ["O", 0.5495, 0.6821, 0.189], ["Al", 0.898, 0.8851, 0.3998], ["O", 0.6118, 0.8942, 0.6699], ["O", 0.407, 0.562, 0.0779], ["O", 0.3172, 0.13, 0.2125], ["Al", 0.0331, 0.4764, 0.5699], ["O", 0.2016, 0.2106, 0.0199], ["O", 0.7301, 0.6156, 0.5041], ["Si", 0.9186, 0.0317, 0.1727], ["O", 0.7986, 0.0652, 0.1297], ["O", 0.1011, 0.8299, 0.7114], ["O", 0.2399, 0.9211, 0.3021], ["O", 0.0457, 0.1249, 0.8989], ["O", 0.5708, 0.4499, 0.1711], ["Si", 0.5559, 0.5772, 0.8369], ["O", 0.1714, 0.7764, 0.5366], ["O", 0.2252, 0.559, 0.9002], ["Al", 0.3604, 0.2131, 0.3323], ["O", 0.9819, 0.1432, 0.208], ["O", 0.2182, 0.511, 0.3203], ["Al", 0.083, 0.59, 0.912], ["Al", 0.917, 0.0273, 0.7374], ["O", 0.3723, 0.0638, 0.3914], ["O", 0.1686, 0.8192, 0.1351], ["Al", 0.6881, 0.6373, 0.6329], ["O", 0.5977, 0.6778, 0.9148], ["O", 0.1254, 0.3239, 0.844], ["Si", 0.6311, 0.801, 0.9651], ["Si", 0.1203, 0.1313, 0.5942], ["O", 0.4276, 0.5305, 0.294], ["O", 0.8812, 0.3781, 0.1583], ["O", 0.4406, 0.0481, 0.6277], ["Al", 0.3537, 0.9933, 0.5322], ["O", 0.8411, 0.5386, 0.335], ["Al", 0.8245, 0.4086, 0.2855], ["O", 0.1835, 0.2255, 0.6618], ["Si", 0.1895, 0.3451, 0.7276], ["O", 0.694, 0.871, 0.8679], ["O", 0.1288, 0.4522, 0.6702], ["O", 0.7, 0.8012, 0.0757], ["O", 0.9247, 0.388, 0.5812], ["O", 0.7493, 0.2298, 0.5456], ["Si", 0.2003, 0.7946, 0.2609], ["O", 0.265, 0.649, 0.6812], ["Al", 0.6758, 0.0729, 0.1911], ["O", 0.6379, 0.1107, 0.68], ["O", 0.9683, 0.9325, 0.8566], ["O", 0.0396, 0.624, 0.5583], ["Al", 0.304, 0.5369, 0.773], ["Al", 0.3413, 0.621, 0.9691], ["Al", 0.7482, 0.2358, 0.4079], ["Si", 0.4889, 0.5641, 0.1792], ["O", 0.5803, 0.5868, 0.7066], ["Si", 0.5819, 0.3349, 0.2434], ["Al", 0.308, 0.7262, 0.5529], ["O", 0.5155, 0.8647, 0.9986], ["O", 0.9842, 0.9799, 0.0669], ["O", 0.6891, 0.3488, 0.3218], ["O", 0.9852, 0.5226, 0.983], ["O", 0.7768, 0.9341, 0.4515], ["O", 0.0767, 0.4049, 0.4436], ["O", 0.4295, 0.94, 0.1962], ["O", 0.6271, 0.2342, 0.1568], ["O", 0.9022, 0.7314, 0.4178], ["O", 0.0364, 0.6479, 0.784], ["O", 0.0084, 0.887, 0.4901], ["O", 0.847, 0.1539, 0.7312], ["O", 0.7257, 0.7309, 0.3157], ["O", 0.0472, 0.1799, 0.4975], ["Si", 0.7225, 0.8581, 0.737], ["O", 0.6015, 0.4561, 0.8823], ["Si", 0.7972, 0.651, 0.3934], ["Si", 0.04, 0.998, 0.9509], ["Si", 0.686, 0.3492, 0.8733], ["O", 0.5685, 0.0634, 0.0786], ["O", 0.3358, 0.6144, 0.4697], ["Si", 0.3391, 0.0024, 0.2735], ["Si", 0.3207, 0.5914, 0.3428], ["O", 0.259, 0.296, 0.3812], ["O", 0.627, 0.2402, 0.9375], ["O", 0.1014, 0.3463, 0.24], ["O", 0.3093, 0.3927, 0.7468], ["O", 0.4214, 0.5829, 0.848], ["O", 0.3752, 0.8502, 0.5335], ["O", 0.1011, 0.7433, 0.3266], ["O", 0.4371, 0.2483, 0.0512], ["O", 0.2084, 0.0269, 0.5575], ["Al", 0.9993, 0.2819, 0.1732], ["Al", 0.323, 0.1621, 0.0639], ["O", 0.7538, 0.7272, 0.7136], ["O", 0.5823, 0.0077, 0.4835], ["Si", 0.6744, 0.9861, 0.3928], ["O", 0.8769, 0.2924, 0.3689], ["Al", 0.0463, 0.7369, 0.4565], ["O", 0.0427, 0.0396, 0.6631], ["Al", 0.0265, 0.7946, 0.8271], ["Al", 0.651, 0.7801, 0.2093], ["Si", 0.1001, 0.2401, 0.9456], ["Al", 0.9051, 0.4097, 0.0124], ["O", 0.4841, 0.2767, 0.3092], ["O", 0.6995, 0.3132, 0.7464], ["O", 0.3679, 0.0336, 0.0108], ["O", 0.0863, 0.7422, 0.9535], ["O", 0.6406, 0.9368, 0.2688], ["Al", 0.9692, 0.3014, 0.4782], ["O", 0.3037, 0.7095, 0.2707], ["O", 0.0074, 0.2959, 0.0244], ["Si", 0.4654, 0.9667, 0.0664], ["Si", 0.5584, 0.2052, 0.043], ["O", 0.3005, 0.7618, 0.9746]]}, "run_times": ["r²SCAN and HSE06 on the channel's crystal in our DFT code (4 atoms): 11 s on 16 vCPUs (Intel Xeon).", "melt, quench and vibrations of the glass with PET-MAD, 6 runs (121 atoms): 1,973 to 2,787 s each on 4 vCPUs (AMD EPYC).", "r²SCAN relaxation of the glass in our DFT code, 6 runs (121 atoms): 88 to 274 s each on 16 vCPUs (AMD EPYC).", "levels of the glass in our DFT code, once with HSE06 and twice with dielectric-dependent PBE0, 6 runs (121 atoms): 221 to 248 s each on 16 vCPUs (AMD EPYC).", "melt and quench of the insulator on the channel with PET-MAD, 10 runs (298 atoms): 696 to 2,101 s each on 16 vCPUs (AMD EPYC, Intel Xeon).", "r²SCAN relaxation of the stack in our DFT code, 10 runs (388 atoms): 343 to 604 s each on 16 vCPUs (AMD EPYC, Intel Xeon)."]}